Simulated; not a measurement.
{"formula": "Tl2LaCeSe4", "space_group": "P2/m", "property": "magnetic ground state among collinear orders", "method": {"name": "r²SCAN+rVV10", "program": "dft", "known_error": "On compounds of Ce, Yb and the actinides in our tests, it told rightly whether a magnet has a net moment or is an antiferromagnet in 29 of 41, and gave moments to 30 of 43 that have no magnetic order. Its competing phases and elements may have used any of our builds. Put on one zero, their energies agreed within 0.13 meV per atom in nine of ten, but about one magnetic run in fifty ended in another state."}, "notes": ["The moments are spins alone, and a site's is that within a sphere whose radius is about 0.4 of its atom's shortest bond.", "r²SCAN leaves the 4f electron of trivalent Ce at the Fermi level, which can make an insulator a metal. A partly filled 4f shell has several states in r²SCAN, and a calculation can end in one that is up to 0.1 eV per atom above the lowest.", "The ground state leaves out spin–orbit coupling, which may narrow or close its gap.", "The moment on Ce is the spin alone, without the orbital moment, which opposes the spin and is usually larger."], "caution": "Some of these results are doubtful; see the notes after them.", "values": {"magnetic_order": "ferromagnetic", "kind_of_order_is_decided_in_this_method": false, "net_moment_μB_per_formula_unit": 1.0, "magnetisation_T": 0.046, "site_moments_μB": {"Ce": 1.01}, "list_of_orders": [{"order": "spins opposed in all of the Ce–Ce pairs at 4.36 Å, all at 7.55 Å and none at 8.02 Å", "energy_meV_per_magnetic_atom": -200}, {"order": "spins opposed in none of the Ce–Ce pairs at 4.36 Å, all at 7.55 Å and all at 8.02 Å", "energy_meV_per_magnetic_atom": -199}, {"order": "spins opposed in none of the Ce–Ce pairs at 4.36 Å, all at 7.55 Å and none at 8.02 Å", "energy_meV_per_magnetic_atom": -199}, {"order": "spins opposed in all of the Ce–Ce pairs at 4.36 Å, none at 7.55 Å and all at 8.02 Å", "energy_meV_per_magnetic_atom": -0.6}, {"order": "parallel spins", "energy_meV_per_magnetic_atom": 0}]}, "structure": {"cell": {"a": 7.555, "b": 4.362, "c": 8.016, "beta": 108.31}, "sites": [["Tl", "1a", 0, 0, 0], ["Tl", "1e", 0.5, 0.5, 0], ["La", "1f", 0, 0.5, 0.5], ["Ce", "1g", 0.5, 0, 0.5], ["Se", "2m", 0.2406, 0, 0.7144], ["Se", "2n", 0.2646, 0.5, 0.2866]], "relaxed_in": "r²SCAN+rVV10", "starting_structure": "a calculated one from the Alexandria database"}, "ground_state": {"method": "r²SCAN+rVV10", "program": "dft", "energy_above_hull_meV_per_atom": 0}, "notes_on_the_results": {"notes": ["By their coarse meshes of k-points, the list's energies can be several meV off.", "The magnetic order is undecided, since the lowest states are too close to rank with confidence. One of them has opposed spins and no net moment, and the values are for another.", "This is the lowest state found from nine collinear starts. The list's distances and energies, per Ce, are from rougher runs with fewer k-points, on the structure relaxed from parallel spins. With the full k-points, and relaxed only where that promised a gain, the best other state lies within 0.1 meV per Ce of it. The list leaves out further states, from −0.5 up.", "The rougher runs and the final ones disagree by far more than their k-points explain, so they probably reached different fillings of the orbitals. So the differences from parallel spins in the list aren't couplings of the spins, and the order is in doubt.", "Its bands and formation energy have no values with spin–orbit coupling, since the further runs for that didn't find the crystal's gap again, even without the coupling.", "The sizes of their spin moments in μB with the coupling, and in brackets without it, are: Ce 1.00 (0.99), net 0.99 (1.00) per formula unit.", "Beside the open 4f shell of trivalent Ce, the gap in r²SCAN+rVV10 usually opens at the 4f levels, and one of this size was typically a third of HSE06's in our tests."]}}